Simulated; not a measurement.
{"formula": "AgOF", "space_group": "P-1", "property": "relaxed structure and formation energy", "method": {"name": "r²SCAN", "program": "dft", "known_error": "On oxides and halides in our tests, it missed measured formation enthalpies by 0.07 eV per atom and volumes by 1% on average. Its competing phases and elements may have used any of our builds. Put on one zero, their energies agreed within 0.13 meV per atom in nine of ten, but about one magnetic run in fifty ended in another state."}, "notes": ["The hull is built from a list of measured and predicted phases of these elements, in the same method. Most of those were relaxed by a learned potential and then loosely by DFT, which in a few left the potential's cell as it was.", "In our tests the cohesive energies of 22 transition metals missed by 0.4 eV per atom on average, and a compound carries its elements' errors in proportion.", "The formation energy is relative to fcc Ag, O₂ molecules and F₂ molecules.", "Our list of phases has no other structure of this formula, so none was compared.", "Its gap is called direct or indirect in the zone of the magnetic cell, which is twice as large as the crystal's primitive cell and folds its bands.", "Where the moments lie on non-metals, the gap in r²SCAN can be far narrower than a hybrid functional's.", "r²SCAN can choose the wrong magnetic order, or give one to a crystal that really has none."], "caution": "Some of these results are doubtful; see the notes after them.", "values": {"formation_energy_eV_per_atom": -0.734, "energy_above_hull_meV_per_atom": 48, "cohesive_energy_eV_per_atom": 2.93, "band_gap_eV": 0.74, "gap_is_direct": false, "least_direct_gap_eV": 0.98, "density_g_per_cm3": 5.28, "volume_Å3_per_atom": 14.97, "magnetic_order": "antiferromagnetic", "kind_of_order_is_decided_in_this_method": true, "net_moment_μB_per_formula_unit": 0.0, "dimensions_of_bonding": 3, "is_polar": false, "nearest_neighbours_Å": {"O–O": 1.24, "Ag–O": 2.32, "Ag–F": 2.37}, "neighbours": {"Ag": "1 O at 2.32 Å and 5 F at 2.37 to 2.48 Å [AgOF₅ octahedron, angles 83 to 104°]", "O": "1 O at 1.24 Å and 1 Ag at 2.32 Å (O–O–Ag 118°)", "F": "5 Ag at 2.37 to 2.48 Å"}, "shortest_distances_of_other_pairs_Å": {"Ag–Ag": 3.23}, "lowest_mixture_of_other_formulas": [{"formula": "AgF", "space_group": "P6_3/mmc", "share_of_atoms": 0.667, "formation_energy_eV_per_atom": -1.159, "structure_is_from": "our own calculations"}, {"formula": "O2", "space_group": "C2/m", "share_of_atoms": 0.333, "formation_energy_eV_per_atom": -0.028, "structure_is_from": "the Materials Project"}], "energy_above_that_mixture_meV_per_atom": 48}, "structure": {"cell": {"a": 3.231, "b": 3.597, "c": 7.81, "alpha": 96.24, "beta": 95.24, "gamma": 88.15}, "sites": [["Ag", "2i", 0.1942, 0.21, 0.3349], ["O", "2i", -0.0603, 0.1385, 0.0457], ["F", "2i", 0.3087, 0.2876, 0.6453]], "relaxed_in": "r²SCAN", "before_relaxation": {"source": "a calculated one from the Alexandria database", "space_group": "P-1", "cell": {"a": 3.422, "b": 3.585, "c": 8.125, "alpha": 100.1, "beta": 97.64, "gamma": 92.7}, "sites": [["Ag", "2i", 0.1903, 0.183, 0.3331], ["O", "2i", 0.1142, 0.1328, 0.0464], ["F", "2i", 0.2996, 0.3017, 0.6361]]}}, "notes_on_the_results": {"notes": ["DFT reaches this structure both by itself and after a learned potential has taken the relaxation's first steps. No distortion of lower symmetry was looked for, except any that an order of spins or orbitals brings, so the crystal may be unstable against one.", "The crystal's relaxation moved far from the starting structure.", "Through its 1 O and 5 F, Ag shares edges with 8 Ag, and corners with 4 Ag (Ag–F–Ag 173°).", "The AgF in the mixture lies 20 meV per atom below a measured form, which is in space group Fm-3m (COD 9008598)."]}, "run_times": {"relaxation_and_ground_state": ["The learned potential PET-MAD, first guess at the structure, which DFT may not use (6 atoms): 10 s on 4 vCPUs (Intel Xeon).", "r²SCAN single point, 12 runs (6 atoms): from 8 s (144 k-points, light settings) to 14 s (216 k-points, spin-polarised, light settings) on 4 vCPUs (AMD EPYC), summing to 2.5 min.", "r²SCAN single point, 18 runs (spin-polarised): from 5 s (12 atoms, 72 k-points, light settings) to 13 s (12 atoms, 224 k-points) on 16 vCPUs (AMD EPYC), summing to 2.5 min.", "r²SCAN relaxation, 8 runs (spin-polarised): from 6 s (6 atoms, 140 k-points, 2 steps) to 44 s (12 atoms, 90 k-points, 26 steps) on 16 vCPUs (AMD EPYC), summing to 2.5 min.", "r²SCAN single point with band energies, 2 runs (12 atoms, 224 k-points, spin-polarised): 13 s (bands at 14 k-points) and 24 s (bands at 341 k-points) on 16 vCPUs (AMD EPYC).", "Together these used 1.7 vCPU-hours."]}}